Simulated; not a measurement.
{"formula": "Mg3Cu2Zn2P4", "space_group": "P-3m1", "property": "surface energy and work function", "of": {"face": "(1 0 -1 0)", "termination": "half a plane of Mg, with CuZnP2 at 1.13 Å beneath it as cut"}, "method": {"name": "r²SCAN on a slab", "program": "dft", "known_error": "In our r²SCAN tests, work functions were 0.2 eV too low on average and up to 0.7 (37 faces of 16 crystals), and five elements' mean surface energies within 21% of measurement; compounds' are untested."}, "notes": ["The surface stress is rough: in our test on one face of a metal, it went from 0.8 to 1.9 N/m with the mesh and the thickness.", "The cut leaves half of one plane on each side, and a face that ends in a whole plane can have very different values.", "The cut breaks 17.0 Mg–P (2.76 to 2.86 Å), 11.4 Mg–Cu (2.82 to 2.89 Å), 3.8 Cu–P (2.26 Å), 3.8 Zn–P (2.39 Å) and 1.9 Zn–Zn (2.85 Å) bonds per nm², for the two new faces together.", "The slab is bare and stoichiometric. A learned potential (PET-OMat) chose its cut and starting positions, from which r²SCAN relaxed it, with its middle held. A reconstruction may have been missed, and no other thickness was tried."], "caution": "Some of these results are doubtful; see the notes after them.", "values": {"surface_energy_J_per_m2": 0.83, "work_function_eV": null, "tensile_surface_stress_averaged_over_directions_N_per_m": -0.1, "outer_atoms_move_out_from_slab_middle_A": {"Mg": {"least": -0.71, "greatest": -0.44}}}, "structure": {"cell": {"a": 3.911, "c": 13.509}, "sites": [["Mg", "1a", 0, 0, 0], ["Mg", "2c", 0, 0, 0.2588], ["Cu", "2d", "1/3", "2/3", 0.1335], ["Zn", "2d", "1/3", "2/3", 0.5643], ["P", "2d", "1/3", "2/3", 0.3769], ["P", "2d", "1/3", "2/3", 0.8705]], "relaxed_in": "r²SCAN", "starting_structure": "a calculated one from the Open Quantum Materials Database", "slab": {"atoms": 88, "thickness_A": 13.5, "surface_cell": {"a": 7.82, "b": 13.51, "gamma": 90.0}}}, "ground_state": {"method": "r²SCAN", "program": "dft", "energy_above_hull_meV_per_atom": 27, "magnetic_order": "none"}, "notes_on_the_results": {"notes": ["The crystal has next to no gap, but the slab has one of 0.51 eV, and its Fermi level is taken at the middle of that. So its levels are unreliable, and aren't given as values.", "Relaxing forms new Cu–P bonds of 2.40 Å in place of severed ones.", "It moves Zn atoms by up to 1.5 Å, so the values are of a face that has rearranged, and may no longer end as it was cut.", "The remaining notes are on the crystal's structure and ground state.", "The ground state's bands, in r²SCAN, touch or overlap only slightly, and that functional can close a real gap."]}, "run_times": {"this_property": ["The learned potential PET-OMat, first guess at the structure, which DFT may not use (11 atoms): 8 s on 4 vCPUs (Intel Xeon).", "The learned potential PET-OMat, screening and relaxations of candidate slabs, 3 runs (at most 112 atoms): from 2.4 min (1 face) to 7.6 min (14 faces) on 16 vCPUs (Intel Xeon), summing to 13 min.", "r²SCAN relaxation in a fixed cell, 3 runs (cell with vacuum): from 7 s (11 atoms, 100 k-points, 4 steps) to 91 s (88 atoms, 15 k-points, 5 steps) on 16 vCPUs (AMD EPYC), summing to 3.0 min.", "r²SCAN single point (11 atoms, 196 k-points, cell with vacuum): 16 s on 4 vCPUs (AMD EPYC).", "r²SCAN single point, 5 runs: from 10 s (11 atoms, 980 k-points) to 1.9 min (88 atoms, 28 k-points, cell with vacuum) on 16 vCPUs (AMD EPYC), summing to 4.5 min.", "r²SCAN single point with band energies (11 atoms, 196 k-points, bands at 16 k-points, cell with vacuum): 18 s on 4 vCPUs (AMD EPYC).", "r²SCAN single point with band energies (88 atoms, 28 k-points, bands at 14 k-points, cell with vacuum): 2.1 min on 16 vCPUs (AMD EPYC).", "Together these used 6.0 vCPU-hours.", "These runs were for 3 cuts of its faces together."]}}